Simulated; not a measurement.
{"formula": "BaNd2ZnO5", "space_group": "I4/mcm", "property": "relaxed structure and ground state", "method": {"name": "PBE", "program": "our DFT code", "in_general": "The crystal is relaxed with density functional theory in our DFT code, a plane-wave PAW code, using PBE, a GGA functional, with spin. DFT starts from a learned potential's guess (PET-MAD or PET-OMat) where that lies near the starting structure, and from the starting structure too where the guess goes far. A few collinear magnetic orders are tried wherever a moment survives, and the relaxation keeps the starting symmetry unless such an order lowers it. All this is at 0 K, for perfectly ordered crystals, without zero-point energy, spin–orbit coupling, a Hubbard U or long-range dispersion forces.", "caveats": ["Holding 4f in the core can leave false steps in formation energy against La and Lu, which keep it in the valence. We haven't measured them in PBE. A frozen 4f shell overstates the lanthanides' contraction. In our r²SCAN tests against measured cells, insulators' volumes were typically 2% too large with Pr or Nd and 1 to 2% too small with Dy to Tm, against 0.5% too large with Y, La or Lu.", "Our PAW files hold the 4f electrons of Nd in the core, as those of a trivalent ion, so its 4f moments and levels are left out unless a method treats that shell by name."]}, "notes": ["Nd is calculated as trivalent, with its 4f electrons held in the core, so their moment and levels are left out. Its PAW file is pslibrary's, regenerated by Quantum ESPRESSO 7.5's atomic code with an added f projector that was set by agreement with VASP.", "Holding 4f in the core can leave false steps in formation energy against La and Lu, which keep it in the valence. We haven't measured them in PBE. A frozen 4f shell overstates the lanthanides' contraction. In our r²SCAN tests against measured cells, insulators' volumes were typically 2% too large with Pr or Nd and 1 to 2% too small with Dy to Tm, against 0.5% too large with Y, La or Lu."], "values": {"volume_Å3_per_atom": 15.06, "density_g_per_cm3": 7.0, "formation_energy_eV_per_atom": -2.731, "band_gap_eV": 3.07, "least_direct_gap_eV": 3.24, "magnetic_order_without_4f_moments": "none"}, "structure": {"cell": {"a": 6.816, "c": 11.672}, "sites": [["Ba", "4a", 0, 0, 0.25], ["Nd", "8h", 0.1738, 0.6738, 0], ["Zn", "4b", 0, 0.5, 0.25], ["O", "4c", 0, 0, 0], ["O", "16l", 0.1446, 0.6446, 0.3691]], "relaxed_in": "PBE", "starting_structure": "a measured one from the Crystallography Open Database", "before_relaxation": {"space_group": "I4/mcm", "cell": {"a": 6.775, "c": 11.548}, "sites": [["Ba", "4a", 0, 0, 0.25], ["Nd", "8h", 0.174, 0.674, 0], ["Zn", "4b", 0, 0.5, 0.25], ["O", "4c", 0, 0, 0], ["O", "16l", 0.146, 0.646, 0.369]]}}, "measured": ["Measured at an unlisted temperature: a = 6.775 Å and c = 11.548 Å (Müller-Buschbaum and Sonne, Journal of the Less Common Metals, 1990; COD 2002509). The relaxed volume is 2.3% larger. In the measured cell, the relaxed fractional coordinates put every atom within 0.02 Å of its measured place."], "notes_on_the_results": {"notes": ["Relaxed BaNd₂ZnO₅: space group I4/mcm, 18 atoms in the primitive cell, 15.06 Å³ per atom, 7.00 g/cm³", "Neighbours: Ba has 10 O (2 at 2.92 and 8 at 2.96 Å). Nd has 8 O (2 at 2.32, 2 at 2.52 and 4 at 2.66 Å). Zn has 4 O at 1.97 Å [ZnO₄ tetrahedron, angles 90 to 120°]. O1 has 4 Nd at 2.52 Å and 2 Ba at 2.92 Å. O2 has 1 Zn at 1.97 Å, 3 Nd (1 at 2.32 and 2 at 2.66 Å) and 2 Ba at 2.96 Å. The shortest Nd–Nd distance is 3.35 Å, Nd–Zn 3.36 Å, Ba–Zn 3.41 Å and Ba–Nd 3.86 Å.", "Formation energy: −2.731 eV per atom, from bcc Ba (space group Im-3m), double hcp Nd (space group P6_3/mmc), hcp Zn (space group P6_3/mmc) and O₂ molecules.", "Magnetism: no moments survive from a start with parallel spins. Nd's 4f moment is left out, since its 4f electrons are held in the core.", "Band gap (PBE): 3.07 eV, indirect, from Γ to the zone-boundary point k = (0, 0, 1). The least direct gap is 3.24 eV, at the zone-boundary point k = (0, 0, 1). Here k is in the reciprocal axes of the conventional cell."]}, "run_times": {"this_calculation": ["The learned potential PET-OMat, first guess at the structure, which DFT may not use (18 atoms): 9 s on 4 vCPUs (AMD EPYC).", "Our DFT code, PBE single point, 2 runs (18 atoms): 6 s (144 k-points) and 8 s (32 k-points, spin-polarised) on 4 vCPUs (AMD EPYC).", "Our DFT code, PBE relaxation (18 atoms, 32 k-points, 8 steps): 20 s on 4 vCPUs (AMD EPYC).", "Our DFT code, PBE single point with band energies, 2 runs (18 atoms, 32 k-points): 5 s (bands at 12 k-points) and 8 s (bands at 42 k-points) on 4 vCPUs (AMD EPYC).", "Together these used 3.7 vCPU-minutes."]}}